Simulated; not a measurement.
{"formula": "Y2NiPt3Si4", "space_group": "P-4m2", "property": "vacancy", "of": {"defect": "Ni vacancy", "charge": 0}, "method": {"name": "r²SCAN supercell, relaxed in a fixed cell", "program": "dft", "known_error": "In 25 pure metals the vacancy's energy was 0.3 eV from the measured one on average and up to 1.1 eV off; no alloy or metallic compound was checked, and of magnetic compounds only two oxides, whose O vacancies were 0.3 and 0.9 eV too high."}, "notes": ["It is in a supercell of 80 atoms that repeats every 11.6 Å.", "In the compound the chemical potential of Ni is at most its element's, and wherever it is lower, the vacancy costs less by as much.", "The values leave out spin–orbit coupling."], "values": {"formation_energy_with_its_atom_put_in_its_element_eV": 1.08, "the_same_with_no_atom_moved_eV": 1.31, "element_as": "ferromagnetic fcc Ni (space group Fm-3m)", "change_of_net_moment_muB": 0.0}, "structure": {"cell": {"a": 4.1, "c": 9.906}, "sites": [["Y", "2g", 0, 0.5, 0.2456], ["Ni", "1a", 0, 0, 0], ["Pt", "1b", 0.5, 0.5, 0], ["Pt", "2g", 0, 0.5, 0.6289], ["Si", "1c", 0.5, 0.5, 0.5], ["Si", "1d", 0, 0, 0.5], ["Si", "2g", 0, 0.5, 0.8724]], "relaxed_in": "r²SCAN", "starting_structure": "a calculated one from the Alexandria database"}, "ground_state": {"method": "r²SCAN", "program": "dft", "energy_above_hull_meV_per_atom": 2, "magnetic_order": "none"}, "notes_on_the_results": {"notes": ["Relaxing moves the nearest atoms: 4 Si by 0.08 Å outwards.", "A learned potential (PET-OMat) gave DFT its first guess, and found no other low minimum by pushing the atoms around this vacancy."]}, "run_times": {"this_property": ["The learned potential PET-OMat, relaxations of a supercell with a vacancy (79 atoms, 1 defect position): 39 s on 16 vCPUs (Intel Xeon).", "r²SCAN relaxation in a fixed cell, 2 runs (16 k-points): 40 s (79 atoms, 5 steps) and 44 s (80 atoms, 4 steps) on 16 vCPUs (AMD EPYC).", "r²SCAN single point, 4 runs (79 atoms): from 23 s (16 k-points) to 1.8 min (5×5×5 k-mesh) on 16 vCPUs, summing to 4.2 min.", "r²SCAN single point, 2 runs (10 atoms): 10 s (128 k-points) and 32 s (1,000 k-points) on 4 vCPUs (AMD EPYC).", "Together these used 1.7 vCPU-hours.", "Its runs, timed or not, include those on the perfect crystal, but not any shared ones behind its element's energy."]}}